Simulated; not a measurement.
{"formula": "RhSi3P2", "space_group": "P1", "property": "piezoelectric response", "method": {"name": "r²SCAN, from the Berry phases and stresses of strained cells, the Born charges and the vibrations at Γ, at 0 K", "program": "dft", "known_error": "In our tests of r²SCAN on three crystals like wurtzite, d₃₃ was 2 to 20% from the measured one, and a soft crystal's coefficients, or those whose electrons' and atoms' parts largely cancel, can be much further off."}, "notes": ["The coefficients are the independent ones of one domain, in Voigt's notation, with x along a and y in the plane of a and b. e is for a held strain, and d for a free crystal. Both change sign in the inverted crystal."], "caution": "Some of these results are doubtful; see the notes after them.", "structure": {"cell": {"a": 5.125, "b": 5.528, "c": 7.534, "alpha": 95.21, "beta": 93.19, "gamma": 109.65}, "sites": [["Rh", "1a", 0, 0, 0], ["Rh", "1a", 0.1243, 0.2476, 0.3936], ["Si", "1a", 0.1931, 0.7245, 0.8249], ["Si", "1a", 0.3357, 0.997, 0.2256], ["Si", "1a", 0.4802, 0.2779, 0.6365], ["Si", "1a", 0.6973, 0.6106, 0.083], ["Si", "1a", 0.778, 0.2464, 0.1697], ["Si", "1a", 0.8144, 0.8725, 0.4949], ["P", "1a", 0.3173, 0.3875, 0.8951], ["P", "1a", 0.4303, 0.6513, 0.3089], ["P", "1a", 0.6288, 0.9687, 0.7512], ["P", "1a", 0.9189, 0.523, 0.5692]], "relaxed_in": "r²SCAN", "starting_structure": "a calculated one from the Alexandria database"}, "values": {"largest_longitudinal_e_C_per_m2": 0.13, "largest_longitudinal_d_pC_per_N": 0.7, "largest_shear_d_pC_per_N": 1.3, "size_of_hydrostatic_d_pC_per_N": 0.4, "largest_longitudinal_g_mV_m_per_N": 4.3, "largest_thickness_coupling_k2_percent": 0.0, "largest_shear_thickness_coupling_k2_percent": 0.1, "largest_clamped_film_e31f_C_per_m2": 0.18, "largest_harvesting_figure_GPa": 0.2, "e_C_per_m2": {"e11": -0.09, "e12": -0.05, "e13": -0.02, "e14": 0.02, "e15": -0.02, "e16": -0.02, "e21": 0.12, "e22": -0.11, "e23": 0.02, "e24": 0.05, "e25": -0.03, "e26": 0.02, "e31": -0.02, "e32": 0.01, "e33": -0.03, "e34": -0.05, "e35": -0.04, "e36": -0.04}, "d_pC_per_N": {"d11": -0.4, "d12": -0.1, "d13": 0.1, "d14": 0.1, "d15": -0.2, "d16": -0.3, "d21": 0.8, "d22": -0.6, "d23": -0.1, "d24": 0.3, "d25": -0.4, "d26": 0.5, "d31": 0.0, "d32": -0.1, "d33": -0.1, "d34": -0.9, "d35": -0.5, "d36": -0.5}}, "ground_state": {"method": "r²SCAN", "program": "dft", "energy_above_hull_meV_per_atom": 75, "magnetic_order": "none"}, "notes_on_the_results": {"notes": ["Elastic constants, with the atoms free and no field: C₁₁ = 237, C₁₂ = 83.3, C₁₃ = 92.3, C₂₂ = 281, C₂₃ = 51.8, C₃₃ = 197, C₄₄ = 79.9, C₅₅ = 112 and C₆₆ = 111 GPa, among others.", "The longitudinal e is largest in size along (x, y, z) = (0.00, −0.94, 0.34), at +0.13 C/m². Of that, +0.18 comes from the electrons with the atoms held, and −0.05 from the atoms' shifts, to which the vibration at 214 cm⁻¹ (43% Si, 34% P and 23% Rh, by kinetic energy) gives −0.08.", "A plate's most nearly longitudinal thickness vibration has a coupling k² of under 0.1%, however the plate is cut. A shear thickness vibration's k² is up to 0.1%, with the normal along (x, y, z) = (0.43, 0.84, −0.33). Its motion is along (x, y, z) = (0.92, −0.39, 0.09), with an e of 0.09 C/m² in size and a stiffness at zero field of 78.4 GPa. The static permittivity along that normal is 18.4.", "In a film that its substrate holds in the plane, the transverse coefficient e₃₁,f, which is the charge on its faces for a stretch in the plane, is up to 0.18 C/m² in size, with the film's normal along (x, y, z) = (0.26, −0.92, 0.29). With that normal, e₃₁,f is −0.18 C/m² for a stretch along (x, y, z) = (0.96, 0.27, −0.01), against −0.06 for one across that. Of the −0.18, +0.09 comes from the electrons with the atoms held, and −0.27 from the atoms' shifts. The harvesting figure e₃₁,f²/ε is up to 0.20 GPa, with the normal along (x, y, z) = (0.25, −0.93, 0.28), where the film's relative permittivity is 19.0.", "In size, the largest longitudinal d is 0.7 pC/N, along (x, y, z) = (0.15, −0.90, 0.40). The largest voltage coefficient g of a plate with electrodes on its faces, which is d over the free crystal's permittivity, both along its normal, is 4.3 mV m/N, along (x, y, z) = (0.14, −0.92, 0.38). The largest shear coefficient of any cut is 1.3 pC/N in size, with the field along (x, y, z) = (0.74, −0.66, 0.15), and the shear in a plane that contains the field. The hydrostatic coefficient, which is the polarisation that an equal pressure on all sides gives, is 0.4 pC/N in size.", "A run warned that its k-mesh is coarse for the Berry phase, since the states at two neighbouring points overlap by only 0.76. So e and the figures that follow from it may be off, by an amount that we haven't tested.", "The remaining notes are on the crystal's structure and ground state.", "At its size, the gap in r²SCAN is typically 20 to 40% too narrow, by our tests, and can be under half the real one."]}, "run_times": {"this_property": ["r²SCAN DFPT Γ-point phonons, permittivity and Born charges with their ground state (12 atoms, 120 k-points, 432-point k-mesh for the density and further k-points of its own for the field's response): 4.7 min on 16 vCPUs (Intel Xeon).", "r²SCAN single point with Berry-phase polarisation, 13 runs (12 atoms, 210 k-points): 8 to 27 s each on 16 vCPUs, summing to 3.9 min.", "Together these used 2.3 vCPU-hours."]}}